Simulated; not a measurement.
{"formula": "Sr2CuO2IBr", "space_group": "I4mm", "property": "relaxed structure and formation energy", "method": {"name": "r²SCAN+U+rVV10 (U = 3 eV on Cu)", "program": "dft", "known_error": "On oxides, oxysalts and halides of mono- and divalent Cu in our tests, each left out of the fit of its elements' energies, it missed measured formation enthalpies by 0.02 eV per atom on average. Its competing phases and elements may have used any of our builds. Put on one zero, their energies agreed within 0.13 meV per atom in nine of ten, but about one magnetic run in fifty ended in another state."}, "notes": ["A learned potential took the relaxation's first steps, and DFT finished it. No distortion of lower symmetry was looked for, except any that an order of spins or orbitals brings, so the crystal may be unstable against one.", "The values with spin–orbit coupling rest on a further run, with no atom moved and the spins started along c. All the others leave it out.", "The hull is built from a list of measured and predicted phases of these elements, in the same method. Most of those were relaxed by a learned potential and then loosely by DFT, which in a few left the potential's cell as it was.", "The energies of the metals with a U, and of O₂, F₂ and Cl₂, each have a shift that is fitted to measured formation enthalpies.", "A label such as Sr1 counts that element's sites, in the structure's order.", "Our list of phases has no other structure of this formula, so none was compared.", "Its gap is called direct or indirect in the zone of the magnetic cell, which is twice as large as the crystal's primitive cell and folds its bands.", "In our tests on ten oxides and oxychlorides of divalent Cu, the gap in r²SCAN with a U missed measured ones by 0.4 eV on average, and was from 1.0 too narrow to 0.4 too wide.", "With spin–orbit coupling a gap in r²SCAN+U+rVV10 is usually too narrow, so it needn't be nearer the real one than the gap without.", "r²SCAN+U+rVV10 can choose the wrong magnetic order, or give one to a crystal that really has none."], "caution": "Some of these results are doubtful; see the notes after them.", "values": {"formation_energy_eV_per_atom": -2.132, "energy_above_hull_meV_per_atom": 3, "band_gap_eV": 1.15, "gap_is_direct": false, "least_direct_gap_eV": 1.25, "density_g_per_cm3": 5.34, "volume_Å3_per_atom": 21.22, "magnetic_order": "antiferromagnetic", "kind_of_order_is_decided_in_this_method": true, "net_moment_μB_per_formula_unit": 0.0, "formation_energy_with_spin_orbit_eV_per_atom": -2.128, "band_gap_with_spin_orbit_eV": 1.0, "dimensions_of_bonding": 2, "is_polar": true, "nearest_neighbours_Å": {"Cu–O": 2.0, "Sr–O": 2.58, "Cu–Br": 3.02, "Sr–I": 3.33}, "neighbours": {"Sr1": "4 O at 2.58 Å, 4 Cu at 3.27 Å, 1 Sr at 3.30 Å and 4 I at 3.33 Å [SrO₄I₄ square antiprism]", "Sr2": "4 O at 2.61 Å, 4 Br at 3.14 Å, 4 Cu at 3.29 Å, 5 Sr (1 at 3.30 and 4 at 4.00 Å) and 1 I at 4.20 Å", "Cu": "4 O at 2.00 Å, 1 Br at 3.02 Å, 8 Sr (4 at 3.27 and 4 at 3.29 Å) and 1 I at 3.39 Å [CuO₄BrI octahedron, uneven bonds]", "O": "2 Cu at 2.00 Å (180° apart) and 4 Sr (2 at 2.58 and 2 at 2.61 Å)", "I": "5 Sr (4 at 3.33 and 1 at 4.20 Å) and 1 Cu at 3.39 Å", "Br": "1 Cu at 3.02 Å and 4 Sr at 3.14 Å"}, "lowest_mixture_of_other_formulas": [{"formula": "Sr2CuO2Br2", "space_group": "I4/mmm", "share_of_atoms": 0.5, "formation_energy_eV_per_atom": -2.248, "structure_is_from": "the Materials Project"}, {"formula": "Sr2CuO2I2", "space_group": "I4/mmm", "share_of_atoms": 0.5, "formation_energy_eV_per_atom": -2.022, "structure_is_from": "the Materials Project"}], "energy_above_that_mixture_meV_per_atom": 3}, "structure": {"cell": {"a": 4.004, "c": 18.53}, "sites": [["Sr", "2a", 0, 0, 0], ["Sr", "2a", 0, 0, 0.1781], ["Cu", "2a", 0, 0, 0.588], ["O", "4b", 0, 0.5, 0.0878], ["I", "2a", 0, 0, 0.4049], ["Br", "2a", 0, 0, 0.751]], "relaxed_in": "r²SCAN+U+rVV10 (U = 3 eV on Cu)", "before_relaxation": {"source": "a calculated one from the Open Quantum Materials Database", "space_group": "I4mm", "cell": {"a": 4.012, "c": 19.317}, "sites": [["Sr", "2a", 0, 0, 0], ["Sr", "2a", 0, 0, 0.1741], ["Cu", "2a", 0, 0, 0.5866], ["O", "4b", 0, 0.5, 0.0865], ["I", "2a", 0, 0, 0.4076], ["Br", "2a", 0, 0, 0.7468]]}}, "notes_on_the_results": {"notes": ["Through its 4 O and 4 I, Sr1 shares faces with 5 Sr and 4 Cu, and corners with 12 Sr. Through its 4 O, 1 I and 4 Br, Sr2 shares faces with 5 Sr and 4 Cu, and corners with 12 Sr and 1 Cu. Through its 4 O, 1 I and 1 Br, Cu shares faces with 8 Sr, and corners with 1 Sr and 4 Cu (Cu–O–Cu 180°).", "The strongest bonds, judged by their lengths, form layers, and the shortest contact between those is I–Br at 4.02 Å.", "The formation energy is relative to fcc Sr (ferromagnetic in r²SCAN+rVV10, unlike the real metal; the moments lower that metal by about 8 meV per Sr atom), Cu's fitted energy, O₂'s fitted energy, solid I₂ and solid Br₂.", "Occupations of the d shells' natural orbitals, out of 1 for each spin, with U = 3 eV on Cu: Cu, majority 1.00 × 3, 0.98, 0.97 and minority 1.00 × 3, 0.98, 0.43.", "The electrons with a U may settle in several states, and this is the lowest that a search found in this cell."]}, "run_times": {"relaxation_and_ground_state": ["The learned potential PET-MAD, first guess at the structure, which DFT may not use (7 atoms): 15 s on 4 vCPUs (AMD EPYC).", "r²SCAN+U+rVV10 single point, 12 runs: from 4 s (7 atoms, 147 k-points, light settings) to 18 s (14 atoms, 24 k-points, spin-polarised, light settings) on 4 vCPUs, summing to 1.9 min.", "r²SCAN+U+rVV10 single point (14 atoms, 100 k-points, spin-polarised, light settings): 8 s on 16 vCPUs (AMD EPYC).", "r²SCAN+U+rVV10 search for the lowest filling of the orbitals, 2 runs (spin-polarised, light settings): 18 s (14 atoms, 15 k-points) and 23 s (7 atoms, 25 k-points) on 4 vCPUs (AMD EPYC).", "r²SCAN+U+rVV10 relaxation, 4 runs (spin-polarised): from 10 s (7 atoms, 576 k-points, 4 steps) to 19 s (14 atoms, 36 k-points, 5 steps) on 16 vCPUs, summing to 52 s.", "r²SCAN+U+rVV10 single point with band energies, 6 runs (14 atoms, 128 k-points, spin-polarised): from 15 s (bands at 63 k-points) to 28 s (bands at 33 k-points) on 16 vCPUs, summing to 2.0 min.", "r²SCAN+U+rVV10 single point with band energies (14 atoms, 24 k-points, bands at 11 k-points, spin-polarised): 26 s on 4 vCPUs (Intel Xeon).", "r²SCAN+U+rVV10+SOC single point with band energies, 2 runs (14 atoms, 24 k-points): 10 s (bands at 11 k-points) and 21 s (with a search for the band edges over many further k-points) on 16 vCPUs (AMD EPYC).", "Together these used 70 vCPU-minutes."]}}